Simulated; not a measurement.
{"pair": "Se–Os", "atomic_numbers": [34, 76], "series": ["Short-range repulsion between Se and another atom", "Short-range repulsion between Os and another atom"], "about": "The energy of two neutral atoms as they're pushed together, over that of the separate atoms in the same method. It sets how an ion scatters and slows in plasma etching, sputtering and implantation. Each value is that of the lowest electronic state found with the nuclei at rest. A real collision can be too fast to stay in that state, and can eject electrons, and in a solid the neighbours change the last few eV.", "method": "All-electron calculations in PySCF, spin-unrestricted, with scalar relativity (spin-free X2C), Gaussian nuclei, density fitting and no spin–orbit coupling. The basis is Dyall's uncontracted all-electron triple-zeta one, to which we added even-tempered diffuse functions, and d and f functions in its gaps. It has no counterpoise correction. Of the functionals, r²SCAN is the main one, and only ωB97M-V has a term for dispersion.", "search": "At each distance r²SCAN searched the spins and the numbers of filled σ, π, δ and φ orbitals, in the like double-zeta basis, with real orbitals and the symmetry C2v. It moved one electron at a time, tried the neighbouring distances' configurations and orbitals, and tried opposite spins on the two atoms. The other methods ranked up to twelve of its configurations within 2 eV of its lowest, in that basis. Its own lowest few and each of theirs were then run in the triple-zeta basis, where each method gives its lowest. They all start from r²SCAN's orbitals, so they can miss a state that it puts higher or lacks, as where Hartree–Fock would part the two spins further, or slide into another of the same symmetry. No solution's stability was tested, so one may be a saddle point, and too high. For each free atom, up to eight within 2 eV were run in every method. A d-block atom was also run from every high-spin filling of its s and d orbitals, and of their hybrids. Under about 100 eV, Hartree–Fock then made a like search of its own for the pair, and gives the lower of its two results. MP2 and CCSD(T) weren't run on that search's states.", "correlated_methods": "CCSD(T) is unrestricted MP2 in the triple-zeta basis, plus the difference between CCSD(T) and MP2 in the double-zeta one, without its highest empty orbitals. For the pair it's the lowest over the configurations that are lowest in r²SCAN, ωB97M-V or MP2. A run with an amplitude over 0.6 has broken down, and isn't counted, for the pair or for an atom. CCSD(T) also needs the same Hartree–Fock determinant in both bases. So under 100 eV it isn't given where a jump in the difference between their MP2 correlation energies suggests otherwise, as at about 0.2% of points. MP2 and CCSD(T) correlate the outer 14 of the 110 electrons, and are given only at distances where a gap still lies between those and the rest. In MP2 tests of four heavy pairs that freeze shallow shells, that raised the repulsion by up to 4% at 20 to 110 eV, and by up to 16% at a few eV.", "formulas": "ZBL, Kr–C and Molière aren't calculations of this pair. They're the general screened Coulomb formulas that simulators of sputtering and implantation use, with the last two on Firsov's screening length, as in SDTrimSP's manual (Mutzke et al., report IPP 2019-02).", "numerical_checks": "A sample of 89 pairs was searched again, about twice as widely. Atoms with open d shells are the hardest to search, and there is one such atom in 39 of those pairs, and two in 14. Of the sample's 1845 distances, the second search was over 0.05 eV lower at 5 (at worst by 0.08 eV, for Mg–La at 2.2 Å, or 4% of its energy of 2.11 eV), and the first at 4 (at worst by 0.12 eV, for Br–Zr at 2 Å, or 7.1% of its energy of -1.67 eV). At 24 test geometries of 12 pairs, a much finer grid, exact integrals on the same density, and dropping fewer nearly dependent functions each moved r²SCAN's repulsion by at most 0.004 eV, and at most 0.7%.", "lab_check": "This sort of pair hasn't been checked against measurements, which we have only for pairs of noble gases. Pairs of noble gases missed our check against 26 curves of 14 pairs, which were fitted to the scattering of fast beams between 1954 and 1974, and mostly come from one review (Leonas, Sov. Phys. Usp. 15, 266 (1973)). At the middles of those curves, from 0.4 to 78 eV, r²SCAN's closest approach is off by a mean 5.4% (the mark was 5%, the signed mean is +3.7% and the worst 13%), CCSD(T)'s by 5.4% and the ZBL formula's by 9.7%. In its changes between pairs, of a mean 0.61 Å, r²SCAN is off by 21% (the mark was a third), with the right sign in 219 of the 222 over 0.1 Å.", "doubts": ["All the methods lack spin–orbit coupling, which is strong in Os. In rough tests of six pairs with W, Pt, Pb or Bi (smeared r²SCAN without spin, in the double-zeta basis), it raised the repulsion by 8 to 48% at 2 to 5 eV, and moved it by up to 5% near 35 eV, and by at most 0.6% over 200 eV. So the last few eV are probably too low, and the free atom's spin needn't be the real one's."], "free_atoms_in_r²SCAN": {"Se": {"spin": 2, "highest_filled_level_eV": -5.98}, "Os": {"spin": 4, "highest_filled_level_eV": -5.02}}, "energies_eV": [{"distance_Å": 0.35, "r²SCAN": 8837.3, "LDA": 8817.4, "PBE0": 8831.8, "ωB97M-V": 8836.6, "Hartree–Fock": 8840.7, "ZBL": 9771.0, "Kr–C": 8852.3, "Molière": 10065.0}, {"distance_Å": 0.4, "r²SCAN": 6045.1, "LDA": 6028.8, "PBE0": 6041.3, "ωB97M-V": 6045.3, "Hartree–Fock": 6050.1, "ZBL": 6730.7, "Kr–C": 6044.7, "Molière": 7188.9}, {"distance_Å": 0.45, "r²SCAN": 4264.8, "LDA": 4251.3, "PBE0": 4262.1, "ωB97M-V": 4265.4, "Hartree–Fock": 4270.4, "ZBL": 4767.6, "Kr–C": 4239.2, "Molière": 5243.6}, {"distance_Å": 0.5, "r²SCAN": 3052.6, "LDA": 3041.1, "PBE0": 3050.8, "ωB97M-V": 3053.7, "Hartree–Fock": 3059.1, "MP2": 3055.9, "CCSD(T)": 3056.8, "ZBL": 3454.2, "Kr–C": 3039.3, "Molière": 3884.2}, {"distance_Å": 0.6, "r²SCAN": 1593.9, "LDA": 1585.9, "PBE0": 1592.9, "ωB97M-V": 1594.8, "Hartree–Fock": 1597.4, "MP2": 1593.6, "CCSD(T)": 1594.7, "ZBL": 1911.1, "Kr–C": 1646.6, "Molière": 2202.3}, {"distance_Å": 0.7, "r²SCAN": 888.4, "LDA": 882.4, "PBE0": 888.0, "ωB97M-V": 889.3, "Hartree–Fock": 891.9, "MP2": 888.2, "CCSD(T)": 889.2, "ZBL": 1114.6, "Kr–C": 940.8, "Molière": 1287.4}, {"distance_Å": 0.8, "r²SCAN": 526.6, "LDA": 521.6, "PBE0": 526.6, "ωB97M-V": 527.5, "Hartree–Fock": 531.0, "MP2": 527.2, "CCSD(T)": 528.2, "ZBL": 676.1, "Kr–C": 558.5, "Molière": 768.8}, {"distance_Å": 0.9, "r²SCAN": 323.2, "LDA": 318.8, "PBE0": 323.4, "ωB97M-V": 324.2, "Hartree–Fock": 328.5, "MP2": 324.5, "CCSD(T)": 325.5, "ZBL": 423.0, "Kr–C": 340.8, "Molière": 466.5}, {"distance_Å": 1.0, "r²SCAN": 201.6, "LDA": 197.8, "PBE0": 201.9, "ωB97M-V": 202.6, "Hartree–Fock": 207.2, "MP2": 202.9, "CCSD(T)": 204.0, "ZBL": 271.7, "Kr–C": 212.3, "Molière": 286.7}, {"distance_Å": 1.1, "r²SCAN": 126.0, "LDA": 122.4, "PBE0": 126.4, "ωB97M-V": 127.2, "Hartree–Fock": 132.0, "MP2": 126.9, "CCSD(T)": 128.1, "ZBL": 178.5, "Kr–C": 134.3, "Molière": 177.9}, {"distance_Å": 1.2, "r²SCAN": 77.72, "LDA": 74.31, "PBE0": 77.98, "ωB97M-V": 78.71, "Hartree–Fock": 83.95, "MP2": 78.03, "CCSD(T)": 79.29, "ZBL": 119.7, "Kr–C": 85.9, "Molière": 111.4}, {"distance_Å": 1.3, "r²SCAN": 47.18, "LDA": 44.1, "PBE0": 47.41, "ωB97M-V": 48.07, "Hartree–Fock": 53.06, "MP2": 47.17, "CCSD(T)": 48.43, "ZBL": 81.77, "Kr–C": 55.47, "Molière": 70.18}, {"distance_Å": 1.4, "r²SCAN": 27.79, "LDA": 24.97, "PBE0": 28.01, "ωB97M-V": 28.61, "Hartree–Fock": 33.43, "MP2": 27.58, "CCSD(T)": 28.8, "ZBL": 56.81, "Kr–C": 36.08, "Molière": 44.5}, {"distance_Å": 1.5, "r²SCAN": 15.44, "LDA": 12.81, "PBE0": 15.65, "ωB97M-V": 16.19, "Hartree–Fock": 20.89, "MP2": 15.1, "CCSD(T)": 16.25, "ZBL": 40.08, "Kr–C": 23.61, "Molière": 28.35}, {"distance_Å": 1.6, "r²SCAN": 7.613, "LDA": 5.148, "PBE0": 7.823, "ωB97M-V": 8.325, "Hartree–Fock": 12.6, "MP2": 7.208, "CCSD(T)": 8.279, "ZBL": 28.67, "Kr–C": 15.52, "Molière": 18.15}, {"distance_Å": 1.8, "r²SCAN": -0.417, "LDA": -2.333, "PBE0": -0.08, "ωB97M-V": 0.38, "Hartree–Fock": 3.397, "MP2": -0.514, "CCSD(T)": 0.307, "ZBL": 15.2, "Kr–C": 6.796, "Molière": 7.52}, {"distance_Å": 2.0, "r²SCAN": -3.333, "LDA": -4.758, "PBE0": -3.083, "ωB97M-V": -2.688, "Hartree–Fock": -0.115, "MP2": -2.9, "CCSD(T)": -2.631, "ZBL": 8.38, "Kr–C": 3.014, "Molière": 3.155}], "closest_approach": {"about": "The turning point of a head-on collision with that energy in the centre-of-mass frame, by interpolating each method's energies.", "values": [{"energy_eV": 1, "distance_Å": {"r²SCAN": 1.746, "LDA": 1.685, "PBE0": 1.758, "ωB97M-V": 1.775, "Hartree–Fock": 1.885, "MP2": 1.737, "CCSD(T)": 1.772, "ZBL": 2.791, "Kr–C": 2.275, "Molière": 2.268}, "formulas'_errors_in_%_of_r²SCAN's_distance": {"ZBL": 59.8, "Kr–C": 30.3, "Molière": 29.9}, "of_the_methods_but_Hartree–Fock": {"spread_in_%_of_r²SCAN's_distance": 5.2, "against_ZBL": "all stop the atoms closer together"}}, {"energy_eV": 3, "distance_Å": {"r²SCAN": 1.69, "LDA": 1.64, "PBE0": 1.698, "ωB97M-V": 1.711, "Hartree–Fock": 1.812, "MP2": 1.682, "CCSD(T)": 1.708, "ZBL": 2.369, "Kr–C": 2.001, "Molière": 2.012}, "formulas'_errors_in_%_of_r²SCAN's_distance": {"ZBL": 40.2, "Kr–C": 18.4, "Molière": 19.0}, "of_the_methods_but_Hartree–Fock": {"spread_in_%_of_r²SCAN's_distance": 4.2, "against_ZBL": "all stop the atoms closer together"}}, {"energy_eV": 10, "distance_Å": {"r²SCAN": 1.564, "LDA": 1.531, "PBE0": 1.567, "ωB97M-V": 1.574, "Hartree–Fock": 1.642, "MP2": 1.559, "CCSD(T)": 1.574, "ZBL": 1.939, "Kr–C": 1.706, "Molière": 1.735}, "formulas'_errors_in_%_of_r²SCAN's_distance": {"ZBL": 24.0, "Kr–C": 9.1, "Molière": 10.9}, "of_the_methods_but_Hartree–Fock": {"spread_in_%_of_r²SCAN's_distance": 2.8, "against_ZBL": "all stop the atoms closer together"}}, {"energy_eV": 30, "distance_Å": {"r²SCAN": 1.386, "LDA": 1.369, "PBE0": 1.387, "ωB97M-V": 1.391, "Hartree–Fock": 1.423, "MP2": 1.385, "CCSD(T)": 1.392, "ZBL": 1.586, "Kr–C": 1.443, "Molière": 1.487}, "formulas'_errors_in_%_of_r²SCAN's_distance": {"ZBL": 14.4, "Kr–C": 4.1, "Molière": 7.3}, "of_the_methods_but_Hartree–Fock": {"spread_in_%_of_r²SCAN's_distance": 1.7, "against_ZBL": "all stop the atoms closer together"}}, {"energy_eV": 100, "distance_Å": {"r²SCAN": 1.148, "LDA": 1.141, "PBE0": 1.149, "ωB97M-V": 1.15, "Hartree–Fock": 1.161, "MP2": 1.149, "CCSD(T)": 1.152, "ZBL": 1.247, "Kr–C": 1.166, "Molière": 1.223}, "formulas'_errors_in_%_of_r²SCAN's_distance": {"ZBL": 8.6, "Kr–C": 1.5, "Molière": 6.5}, "of_the_methods_but_Hartree–Fock": {"spread_in_%_of_r²SCAN's_distance": 1.0, "against_ZBL": "all stop the atoms closer together"}}, {"energy_eV": 300, "distance_Å": {"r²SCAN": 0.916, "LDA": 0.913, "PBE0": 0.916, "ωB97M-V": 0.916, "Hartree–Fock": 0.919, "MP2": 0.917, "CCSD(T)": 0.917, "ZBL": 0.977, "Kr–C": 0.927, "Molière": 0.991}, "formulas'_errors_in_%_of_r²SCAN's_distance": {"ZBL": 6.7, "Kr–C": 1.2, "Molière": 8.2}, "of_the_methods_but_Hartree–Fock": {"spread_in_%_of_r²SCAN's_distance": 0.5, "against_ZBL": "all stop the atoms closer together"}}, {"energy_eV": 1000, "distance_Å": {"r²SCAN": 0.679, "LDA": 0.678, "PBE0": 0.679, "ωB97M-V": 0.679, "Hartree–Fock": 0.679, "MP2": 0.679, "CCSD(T)": 0.679, "ZBL": 0.721, "Kr–C": 0.689, "Molière": 0.749}, "formulas'_errors_in_%_of_r²SCAN's_distance": {"ZBL": 6.2, "Kr–C": 1.5, "Molière": 10.3}, "of_the_methods_but_Hartree–Fock": {"spread_in_%_of_r²SCAN's_distance": 0.2, "against_ZBL": "all stop the atoms closer together"}}, {"energy_eV": 3000, "distance_Å": {"r²SCAN": 0.503, "LDA": 0.502, "PBE0": 0.503, "ωB97M-V": 0.503, "Hartree–Fock": 0.503, "MP2": 0.503, "CCSD(T)": 0.503, "ZBL": 0.523, "Kr–C": 0.502, "Molière": 0.545}, "formulas'_errors_in_%_of_r²SCAN's_distance": {"ZBL": 4.0, "Kr–C": -0.1, "Molière": 8.4}, "of_the_methods_but_Hartree–Fock": {"spread_in_%_of_r²SCAN's_distance": 0.1, "against_ZBL": "all stop the atoms closer together"}}]}, "momentum_transfer_cross_section": {"about": "The classical scattering integral of 1 − cos θ over the impact area, at that energy in the centre-of-mass frame, by our own quadrature. A calculated curve counts only where it's positive, so the pair's attraction is left out. The nuclear stopping is the energy that the moving atom loses to one at rest, integrated over the impact area, and so is that area times half its loss in a head-on collision. It's for the elements' mean masses, and leaves out electronic stopping.", "values": [{"energy_eV": 100, "area_Å²": {"r²SCAN": 4.71, "LDA": 4.64, "PBE0": 4.72, "ωB97M-V": 4.73, "Hartree–Fock": 4.85, "MP2": 4.72, "CCSD(T)": 4.74, "ZBL": 5.63, "Kr–C": 4.86, "Molière": 5.28}, "formulas'_errors_in_%_of_r²SCAN's_area": {"ZBL": 19.5, "Kr–C": 3.1, "Molière": 12.0}, "nuclear_stopping": {"Se on Os": {"energy_in_the_laboratory_eV": 142, "eV_Å²": {"r²SCAN": 276.0, "ZBL": 330.0}}, "Os on Se": {"energy_in_the_laboratory_eV": 341, "eV_Å²": {"r²SCAN": 666.0, "ZBL": 796.0}}}}, {"energy_eV": 300, "area_Å²": {"r²SCAN": 3.11, "LDA": 3.09, "PBE0": 3.11, "ωB97M-V": 3.11, "Hartree–Fock": 3.14, "MP2": 3.12, "CCSD(T)": 3.12, "ZBL": 3.53, "Kr–C": 3.15, "Molière": 3.55}, "formulas'_errors_in_%_of_r²SCAN's_area": {"ZBL": 13.5, "Kr–C": 1.4, "Molière": 14.3}, "nuclear_stopping": {"Se on Os": {"energy_in_the_laboratory_eV": 425, "eV_Å²": {"r²SCAN": 547.0, "ZBL": 621.0}}, "Os on Se": {"energy_in_the_laboratory_eV": 1023, "eV_Å²": {"r²SCAN": 1320.0, "ZBL": 1500.0}}}}, {"energy_eV": 1000, "area_Å²": {"r²SCAN": 1.76, "LDA": 1.75, "PBE0": 1.76, "ωB97M-V": 1.76, "Hartree–Fock": 1.76, "MP2": 1.76, "CCSD(T)": 1.76, "ZBL": 1.98, "Kr–C": 1.8, "Molière": 2.11}, "formulas'_errors_in_%_of_r²SCAN's_area": {"ZBL": 12.6, "Kr–C": 2.5, "Molière": 20.0}, "nuclear_stopping": {"Se on Os": {"energy_in_the_laboratory_eV": 1415, "eV_Å²": {"r²SCAN": 1030.0, "ZBL": 1160.0}}, "Os on Se": {"energy_in_the_laboratory_eV": 3409, "eV_Å²": {"r²SCAN": 2490.0, "ZBL": 2800.0}}}}, {"energy_eV": 3000, "area_Å²": {"r²SCAN": 0.982, "LDA": 0.98, "PBE0": 0.982, "ωB97M-V": 0.982, "Hartree–Fock": 0.982, "MP2": 0.982, "CCSD(T)": 0.982, "ZBL": 1.08, "Kr–C": 0.995, "Molière": 1.18}, "formulas'_errors_in_%_of_r²SCAN's_area": {"ZBL": 10.2, "Kr–C": 1.3, "Molière": 20.2}, "nuclear_stopping": {"Se on Os": {"energy_in_the_laboratory_eV": 4245, "eV_Å²": {"r²SCAN": 1730.0, "ZBL": 1910.0}}, "Os on Se": {"energy_in_the_laboratory_eV": 10227, "eV_Å²": {"r²SCAN": 4160.0, "ZBL": 4590.0}}}}]}, "electronic_states": {"about": "In r²SCAN. The screening is the energy as a share of the bare nuclei's repulsion. The spin is the excess of electrons with one spin over those with the other, or 2S. Where S² is well over S(S + 1), the determinant mixes several spin states, and its spin needn't be the true ground state's. Other methods' spins are given where their lowest configuration's differs. A dipole is positive if the second atom's end is. The next configuration's energy is over the lowest's, and is given only where one that was run lies within 1 eV. It has to differ in its numbers of σ, π, δ or φ electrons, or of doubly filled orbitals.", "values": [{"distance_Å": 0.35, "screening": 0.0831, "electrons": "40 σ, 46 π, 20 δ, 4 φ", "spin": 2, "S²": 2.01, "highest_filled_level_eV": -3.72, "dipole_D": -1.11, "starts_tried": 13}, {"distance_Å": 0.4, "screening": 0.065, "electrons": "40 σ, 46 π, 20 δ, 4 φ", "spin": 2, "S²": 2.01, "highest_filled_level_eV": -4.35, "dipole_D": 0.65, "starts_tried": 15}, {"distance_Å": 0.45, "screening": 0.0516, "electrons": "40 σ, 46 π, 20 δ, 4 φ", "spin": 2, "S²": 2.04, "highest_filled_level_eV": -4.27, "dipole_D": -1.37, "next_configuration_eV": 0.79, "starts_tried": 15}, {"distance_Å": 0.5, "screening": 0.041, "electrons": "40 σ, 46 π, 20 δ, 4 φ", "spin": 2, "S²": 2.03, "highest_filled_level_eV": -4.45, "dipole_D": -4.28, "starts_tried": 13}, {"distance_Å": 0.6, "screening": 0.0257, "electrons": "40 σ, 46 π, 20 δ, 4 φ", "spin": 2, "S²": 2.01, "highest_filled_level_eV": -4.24, "dipole_D": -3.76, "next_configuration_eV": 0.94, "starts_tried": 12}, {"distance_Å": 0.7, "screening": 0.0167, "electrons": "40 σ, 46 π, 20 δ, 4 φ", "spin": 2, "S²": 2.01, "highest_filled_level_eV": -4.38, "dipole_D": -3.1, "next_configuration_eV": 0.91, "starts_tried": 12}, {"distance_Å": 0.8, "screening": 0.0113, "electrons": "40 σ, 46 π, 20 δ, 4 φ", "spin": 2, "S²": 2.01, "highest_filled_level_eV": -4.6, "dipole_D": -2.51, "next_configuration_eV": 0.87, "starts_tried": 12}, {"distance_Å": 0.9, "screening": 0.00782, "electrons": "40 σ, 46 π, 20 δ, 4 φ", "spin": 2, "S²": 2.01, "highest_filled_level_eV": -4.71, "dipole_D": -1.72, "next_configuration_eV": 0.84, "starts_tried": 13}, {"distance_Å": 1.0, "screening": 0.00542, "electrons": "40 σ, 46 π, 20 δ, 4 φ", "spin": 2, "S²": 2.02, "highest_filled_level_eV": -4.6, "dipole_D": -0.87, "next_configuration_eV": 0.58, "starts_tried": 16}, {"distance_Å": 1.1, "screening": 0.00373, "electrons": "41 σ, 45 π, 20 δ, 4 φ", "spin": 2, "S²": 2.01, "highest_filled_level_eV": -4.02, "dipole_D": -1.91, "spin_in_other_methods": {"LDA": 0}, "next_configuration_eV": 0.27, "starts_tried": 16}, {"distance_Å": 1.2, "screening": 0.00251, "electrons": "42 σ, 44 π, 20 δ, 4 φ", "spin": 0, "S²": 0.0, "highest_filled_level_eV": -4.81, "dipole_D": -1.71, "starts_tried": 27}, {"distance_Å": 1.3, "screening": 0.00165, "electrons": "42 σ, 44 π, 20 δ, 4 φ", "spin": 0, "S²": 0.0, "highest_filled_level_eV": -5.34, "dipole_D": -1.13, "starts_tried": 26}, {"distance_Å": 1.4, "screening": 0.00105, "electrons": "42 σ, 44 π, 20 δ, 4 φ", "spin": 0, "S²": 0.0, "highest_filled_level_eV": -4.85, "dipole_D": -0.76, "starts_tried": 30}, {"distance_Å": 1.5, "screening": 0.000622, "electrons": "42 σ, 44 π, 20 δ, 4 φ", "spin": 0, "S²": 0.0, "highest_filled_level_eV": -4.53, "dipole_D": -0.52, "next_configuration_eV": 0.77, "starts_tried": 32}, {"distance_Å": 1.6, "screening": 0.000327, "electrons": "42 σ, 44 π, 20 δ, 4 φ", "spin": 0, "S²": 0.0, "highest_filled_level_eV": -4.35, "dipole_D": -0.35, "spin_in_other_methods": {"Hartree–Fock": 2}, "next_configuration_eV": 0.36, "starts_tried": 39}, {"distance_Å": 1.8, "screening": -2.02e-05, "electrons": "42 σ, 45 π, 19 δ, 4 φ", "spin": 2, "S²": 2.02, "highest_filled_level_eV": -4.74, "dipole_D": 0.6, "spin_in_other_methods": {"LDA": 0, "Hartree–Fock": 4, "MP2": 0, "CCSD(T)": 0}, "next_configuration_eV": 0.29, "starts_tried": 41}, {"distance_Å": 2.0, "screening": -0.000179, "electrons": "42 σ, 46 π, 18 δ, 4 φ", "spin": 4, "S²": 6.03, "highest_filled_level_eV": -5.13, "dipole_D": 1.95, "spin_in_other_methods": {"LDA": 2}, "next_configuration_eV": 0.11, "starts_tried": 50}]}, "convergence_with_the_basis": [{"distance_Å": 0.5, "r²SCAN_eV": {"double_zeta": 3078.8, "triple_zeta": 3052.6, "quadruple_zeta": 3048.1}, "triple_over_quadruple_in_%": 0.1}, {"distance_Å": 0.9, "r²SCAN_eV": {"double_zeta": 326.6, "triple_zeta": 323.2, "quadruple_zeta": 321.3}, "triple_over_quadruple_in_%": 0.6}, {"distance_Å": 1.4, "r²SCAN_eV": {"double_zeta": 28.24, "triple_zeta": 27.79, "quadruple_zeta": 27.59}, "triple_over_quadruple_in_%": 0.7}, {"distance_Å": 1.6, "r²SCAN_eV": {"double_zeta": 7.871, "triple_zeta": 7.613, "quadruple_zeta": 7.531}, "triple_over_quadruple_in_%": 1.1}], "against_VASP": {"about": "How close VASP's PAW files can come. These are other runs than those above: r²SCAN without spin and with Fermi smearing of 0.3 eV, for the pair and its atoms, so that both codes treat spin and occupations alike. The values are free energies. VASP had its PBE-made files, a cubic box of 11 Å and the stated cutoff. Its error is against PySCF with all electrons, and includes those of its frozen cores, its overlapping spheres, its cutoff and its box, and that of PySCF's basis. The box's reached 3.5% in tests with Cs, at 3 eV. VASP's error is given as a percentage only where the all-electron repulsion is over 3 eV. A null is a run that didn't converge or finish, as VASP's may not where its spheres overlap far.", "values": [{"distance_Å": 1.1, "all_electrons_eV": 123.9, "VASP_eV": {"Se and Os at 400 eV": 77.2, "Se and Os_pv at 400 eV": 84.96, "Se_sv_GW and Os_sv_GW at 900 eV": 139.6}, "error_in_%": {"Se and Os at 400 eV": -37.7, "Se and Os_pv at 400 eV": -31.4, "Se_sv_GW and Os_sv_GW at 900 eV": 12.6}}, {"distance_Å": 1.2, "all_electrons_eV": 75.74, "VASP_eV": {"Se and Os at 400 eV": 54.45, "Se and Os_pv at 400 eV": 57.62, "Se_sv_GW and Os_sv_GW at 900 eV": 81.75}, "error_in_%": {"Se and Os at 400 eV": -28.1, "Se and Os_pv at 400 eV": -23.9, "Se_sv_GW and Os_sv_GW at 900 eV": 7.9}}, {"distance_Å": 1.3, "all_electrons_eV": 45.22, "VASP_eV": {"Se and Os at 400 eV": 36.76, "Se and Os_pv at 400 eV": 37.92, "Se_sv_GW and Os_sv_GW at 900 eV": 47.71}, "error_in_%": {"Se and Os at 400 eV": -18.7, "Se and Os_pv at 400 eV": -16.1, "Se_sv_GW and Os_sv_GW at 900 eV": 5.5}}, {"distance_Å": 1.4, "all_electrons_eV": 25.8, "VASP_eV": {"Se and Os at 400 eV": 23.03, "Se and Os_pv at 400 eV": 23.48, "Se_sv_GW and Os_sv_GW at 900 eV": 26.89}, "error_in_%": {"Se and Os at 400 eV": -10.7, "Se and Os_pv at 400 eV": -9.0, "Se_sv_GW and Os_sv_GW at 900 eV": 4.2}}, {"distance_Å": 1.5, "all_electrons_eV": 13.37, "VASP_eV": {"Se and Os at 400 eV": 12.78, "Se and Os_pv at 400 eV": 13.0, "Se_sv_GW and Os_sv_GW at 900 eV": 13.84}, "error_in_%": {"Se and Os at 400 eV": -4.5, "Se and Os_pv at 400 eV": -2.8, "Se_sv_GW and Os_sv_GW at 900 eV": 3.5}}, {"distance_Å": 1.6, "all_electrons_eV": 5.446, "VASP_eV": {"Se and Os at 400 eV": 5.493, "Se and Os_pv at 400 eV": 5.647, "Se_sv_GW and Os_sv_GW at 900 eV": 5.625}, "error_in_%": {"Se and Os at 400 eV": 0.9, "Se and Os_pv at 400 eV": 3.7, "Se_sv_GW and Os_sv_GW at 900 eV": 3.3}}, {"distance_Å": 1.8, "all_electrons_eV": -2.571, "VASP_eV": {"Se and Os at 400 eV": -2.448, "Se and Os_pv at 400 eV": -2.393, "Se_sv_GW and Os_sv_GW at 900 eV": -2.562}}, {"distance_Å": 2.0, "all_electrons_eV": -5.207, "VASP_eV": {"Se and Os at 400 eV": -5.156, "Se and Os_pv at 400 eV": -5.153, "Se_sv_GW and Os_sv_GW at 900 eV": -5.216}}, {"distance_Å": 2.2, "all_electrons_eV": -5.533, "VASP_eV": {"Se and Os at 400 eV": -5.498, "Se and Os_pv at 400 eV": -5.506, "Se_sv_GW and Os_sv_GW at 900 eV": -5.538}}, {"distance_Å": 2.4, "all_electrons_eV": -4.938, "VASP_eV": {"Se and Os at 400 eV": -4.904, "Se and Os_pv at 400 eV": -4.91, "Se_sv_GW and Os_sv_GW at 900 eV": -4.936}}]}, "run_times": ["a free atom's levels in PySCF, in r²SCAN and then Hartree–Fock, to choose its frozen core, 2 runs (1 atoms): 7 to 20 s each on 16 vCPUs (AMD EPYC).", "all-electron runs of a free atom in PySCF: a search of its configurations in r²SCAN, and then LDA, PBE0, ωB97M-V, Hartree–Fock, MP2 and CCSD(T), 2 runs (1 atoms): 16 to 340 s each on 16 vCPUs (AMD EPYC, Intel Xeon).", "all-electron runs of the pair at each distance in PySCF: a search of its configurations in r²SCAN, and then LDA, PBE0, ωB97M-V, Hartree–Fock, MP2 and CCSD(T) (2 atoms): 6,243 s on 32 vCPUs (Intel Xeon).", "a search of the pair's configurations, in all-electron Hartree–Fock in PySCF (2 atoms): 2,818 s on 32 vCPUs (AMD EPYC).", "all-electron runs of a free atom in PySCF, from each high-spin filling of its s and d orbitals: r²SCAN, LDA, PBE0, ωB97M-V, Hartree–Fock, MP2 and CCSD(T) (1 atoms): 631 s on 16 vCPUs (AMD EPYC).", "all-electron r²SCAN single points without spin in PySCF, of the pair and its atoms (2 atoms): 277 s on 16 vCPUs (AMD EPYC)."]}